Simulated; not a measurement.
{"property": "capture of carriers at a defect's level", "host": "crystalline InGaZnO₄, with Ga and Zn ordered in rows", "formula": "InGaZnO4", "space_group": "P2/m", "defect": "Hf on a site of In next to W on a site of In", "symbol": "Hf_In–W_In", "level": "(+3/+2)", "lies_on": "site 1 of In's 2 kinds (6 O at a mean 2.19 Å in the crystal) and site 1 of In's 2 kinds (6 O at a mean 2.19 Å in the crystal)", "method": "Every value is calculated by DFT, and not measured, in our plane-wave PAW DFT code. Each is under its method's name: the screened hybrid HSE06; DD-r²SCAN, which is r²SCAN with a share of 1/ε∞ = 0.247 of unscreened exact exchange; the middle-range hybrid HISS; or plain r²SCAN, whose gap is too narrow. The cell has 168 sites, on r²SCAN's lattice, with one mean-value k-point and smooth cutoffs centred on 510 eV (HSE06 and HISS) and 540 eV (DD-r²SCAN and r²SCAN). Each charge's start came from a search of many sites, shapes and spins in r²SCAN and HSE06, on an earlier build. HSE06 relaxed those starts. To find two states that a downhill path joins, one charge's structure is then given the other charge and relaxed. Each method relaxed both states at those spins, and followed each along the line through the minima, with closed shells kept unpolarised. Lower electronic states were searched for at both minima's structures, and not at the other points. The points take a looser SCF tolerance than the default, which moved a test's energy by under 0.2 meV. Where the carrier leaves its orbital on the defect, the difference of the two curves is extended as a straight line. Levels have Kumagai and Oba's correction (Phys. Rev. B 89, 195205), and count from that method's own band edges. The ions beyond the cell are added, as a second vibration that a point charge displaces, to the relaxation energies, Huang–Rhys factors, light, barriers and cross-sections. Cross-sections follow Alkauskas, Yan and Van de Walle (Phys. Rev. B 90, 075202), on each method's anharmonic curves. All take HSE06's electron–phonon coupling with the bands within 26 meV of the edge, uncorrected for the cell's charge, and a point charge's Sommerfeld factor at HSE06's harmonic mean mass. That analysis is by our own code. There is no spin–orbit coupling, dispersion term, vibrational entropy or narrowing of the gap by vibrations.", "lab_check": {"result": "This kind missed most of the marks that were set before it was compared with measurements. Only its levels passed. The figures are HSE06's, mostly for Si, Ge and GaN, and no gate oxide or silicon nitride was checked.", "levels": "Passed in HSE06 and DD-r²SCAN, and missed in the other two. 55 of 57 were found, and missed by 0.13 eV on average (10% of the gap), and by up to 0.67. DD-r²SCAN's missed by 0.13, HISS's by 0.18 and r²SCAN's by 0.28. Differences within a host missed by 0.14 eV, which is 90% of their mean size, though those over 0.2 eV had the right sign in 93% of pairs. The only three in oxides (Ga₂O₃ and ZnO) were all about 0.4 eV too shallow (34 to 71% of their depth). HSE06's gaps of GaN and AlN are 8% too narrow, and the other hybrids' 5 to 16% too wide. Oxides' gaps may be further off.", "relaxation_energies": "Missed. 20 were too large by 0.17 eV on average (53% of the measured mean), as an offset and not a factor, and the other hybrids' were larger still. In GaN about 0.07 eV of that comes from how the measured ones are defined. Changes within a host were good to 28%, and those over 0.1 eV had the right sign in 96% of pairs. Ten phonon energies were 37% too low, largely as they leave out the ions beyond the cell.", "light": "Missed. All 16 energies were too low, by 0.45 eV on average (17%; DD-r²SCAN's missed by 12% and HISS's by 11%) and by up to 1.3 in ZnO, though changes over 0.2 eV within a host all had the right sign. Ten widths in GaN were within 11% on average, but their order was unreliable.", "cross_sections": "Missed badly. 30 of 44 got a value. The 16 that release under three times their relaxation energy were off by a median factor of 10, and by up to 10⁵. The other 14 were off by a median factor of about 6,000, and by up to 10¹⁰ or more, nearly all too low, as were all 7 at attractive centres.", "barriers": "Missed. The cross-sections' own had a value for only 11, which missed by 0.02 eV on average, or as much as their size. Of the 16 classical barriers on the curves, 8 were under 0.1 eV, and the rest were 0.12 to 2.3 eV. So a high barrier or a small cross-section here doesn't show that the real capture is slow."}, "known_error": "A random sample, of 69 levels of 25 defects, was repeated in HSE06 in a cell about twice as large, at one k-point. In gaps over 2 eV the levels moved by 0.3% of the gap on average, the relaxation energies by 1.5% of their mean and the barriers by 5% of theirs. In narrower gaps those were 1.3%, 7% and 27%, the last mostly in a few cases. Cross-sections typically moved under twofold, but at worst by over 10⁵ (in Ge). By the later, fuller set of those repeats, about one in nine distances between the minima, and one in seven Huang–Rhys factors, moved by 10% or more. Searching 26 crossings in all coordinates changed their barriers by about 20% of their mean, and lowered 5 by over 0.1 eV. In a small cell, VASP's HSE06 repeated 172 sums of the two relaxation energies to 0.3% of their mean in the wider gaps, and to 0.5% in the narrower. In one more it ended in another electronic state, and was 55% higher. A barrier that rests on an extended curve is rough. Searching 61 defects again, with three times the random moves, found a lower state at 7 of their 183 stable charges (4%).", "definitions": "Q is the mass-weighted distance along the straight line from the higher charge's minimum (x = 0) to the lower's (x = 1). A charge's relaxation energy is its energy at the other's structure above its own minimum. Its phonon energy is from the cell's curvature along Q about that minimum, and its Huang–Rhys factor counts the phonons in its relaxation. A barrier on the curves is the least classical energy at which the two states meet, with the carrier at its band's edge. Tunnelling or a crossing off the line can make a real activation energy far lower, and a repulsive centre's field adds to it. Marcus's is (released − λ)²/4λ, for the mean relaxation energy λ, where the two are within twofold. A capture is inverted if it releases more than the final charge's relaxation energy. Light's energies are vertical ones, between the level and that band's edge. They're given where they lie in the gap and both charges keep the carrier on the defect, and don't show that it glows. A width is at half height, for a Gaussian. It takes one vibration along the line for all those in the cell, and so is narrower than they would give wherever soft and stiff ones both take part. A cross-section is for direct capture by many phonons alone, into one final structure, and is the coefficient over √(3kT/m), with the density-of-states mass. It leaves out capture through excited or hydrogen-like states, other vibrations, Auger capture and light, so a real one can be far larger. The carrier is taken to be in its band, though many oxides trap holes by themselves. A host's atom between the sites, with an empty site beside it, has sometimes just swung aside by about 1 Å, with its bonds whole. A small v is a vacancy.", "notes_with_values_in_HSE06_unless_they_name_another_method": ["Some of these results are doubtful; see the notes after them."], "band_gap_eV": {"HSE06": 3.02, "DD-r²SCAN": 4.08, "HISS": 4.04, "r²SCAN": 1.79}, "level_above_valence_band_eV": {"HSE06": 2.31, "DD-r²SCAN": 2.69, "HISS": 2.7, "r²SCAN": 1.45}, "distance_between_the_minima_u½Å": {"HSE06": 2.17, "DD-r²SCAN": 2.19, "HISS": 2.18, "r²SCAN": 2.01}, "longest_move_of_an_atom_Å": {"HSE06": 0.11, "DD-r²SCAN": 0.11, "HISS": 0.11, "r²SCAN": 0.11}, "part_of_each_relaxation_energy_from_ions_beyond_the_cell_eV": 0.26, "states": [{"charge": 3, "net_spin_μB": 1, "structure_in_HSE06": "One Hf lies 0.40 Å from a 6-fold site of In, with 7 O at 2.07 to 2.28 Å. One W lies 0.44 Å from a 6-fold site of In, with 7 O at 1.95 to 2.29 Å. Those two atoms are 3.39 Å apart.", "relaxation_energy_eV": {"HSE06": 0.91, "DD-r²SCAN": 0.97, "HISS": 1.02, "r²SCAN": 0.82}, "phonon_energy_meV": {"HSE06": 36, "DD-r²SCAN": 37, "HISS": 38, "r²SCAN": 35}, "Huang_Rhys_factor": {"HSE06": 22.0, "DD-r²SCAN": 23.0, "HISS": 24.0, "r²SCAN": 20.0}}, {"charge": 2, "net_spin_μB": 2, "structure_in_HSE06": "One Hf lies 0.38 Å from a 6-fold site of In, with 7 O at 2.09 to 2.30 Å. One W lies 0.36 Å from a 6-fold site of In, with 7 O at 2.07 to 2.22 Å. Those two atoms are 3.35 Å apart.", "relaxation_is_a_rough_one_from_an_extended_curve_in": "r²SCAN", "relaxation_energy_eV": {"HSE06": 0.91, "DD-r²SCAN": 1.01, "HISS": 1.06, "r²SCAN": 0.76}, "phonon_energy_meV": {"HSE06": 34, "DD-r²SCAN": 35, "HISS": 36, "r²SCAN": 33}, "Huang_Rhys_factor": {"HSE06": 23.0, "DD-r²SCAN": 25.0, "HISS": 26.0, "r²SCAN": 19.0}}], "electron_capture": {"reaction": "Hf_In–W_In(+3) + e⁻ → Hf_In–W_In(+2)", "centre": "attractive", "energy_released_eV": {"HSE06": 0.71, "DD-r²SCAN": 1.39, "HISS": 1.34, "r²SCAN": 0.34}, "barrier_rests_on_an_extended_curve_in": "DD-r²SCAN, HISS and r²SCAN", "barrier_on_the_curves_eV": {"HSE06": 0.01, "DD-r²SCAN": 0.04, "HISS": 0.02, "r²SCAN": 0.06}, "Marcus's_barrier_eV": {"HSE06": 0.01, "DD-r²SCAN": 0.04, "HISS": 0.02, "r²SCAN": 0.06}, "emitted_light_eV": {"DD-r²SCAN": 0.37, "HISS": 0.28}, "absorbed_light_that_frees_the_carrier_eV": {"HSE06": 1.62, "DD-r²SCAN": 2.36, "HISS": 2.36, "r²SCAN": 1.16}, "doubts_on_the_cross_section": "The coupling along the line is very weak, as it is where symmetry forbids it, so other vibrations, or a band just past the edge, may carry the capture. An attractive centre often captures much faster through its hydrogen-like states.", "direct_multiphonon_cross_section_at_300_K_cm²": {"HSE06": 1.2e-15, "DD-r²SCAN": 8e-16, "HISS": 1.2e-15, "r²SCAN": 1.6e-16}, "its_range_among_the_hybrids_in_decades": 0.2, "in_HSE06": {"coupling_eV_per_u½Å": 0.0038, "coupling_taken_at": "Hf_In–W_In(+2)", "Sommerfeld_factor_at_300_K": 21.0, "coefficient_at_300_K_cm³_per_s": 2.7e-08, "cross_section_cm²": {"150 K": 2.5e-15, "450 K": 7.2e-16}, "its_activation_energy_near_300_K_eV": -0.03}}, "hole_capture": {"reaction": "Hf_In–W_In(+2) + h⁺ → Hf_In–W_In(+3)", "centre": "repulsive", "energy_released_eV": {"HSE06": 2.31, "DD-r²SCAN": 2.69, "HISS": 2.7, "r²SCAN": 1.45}, "Marcus's_barrier_eV": {"HSE06": 0.54, "DD-r²SCAN": 0.73, "HISS": 0.67, "r²SCAN": 0.14}, "emitted_light_eV": {"HSE06": 1.4, "DD-r²SCAN": 1.72, "HISS": 1.69, "r²SCAN": 0.63}, "its_width_at_0_K_eV": {"HSE06": 0.46, "DD-r²SCAN": 0.47, "HISS": 0.49, "r²SCAN": 0.45}, "absorbed_light_that_frees_the_carrier_eV": {"DD-r²SCAN": 3.71, "HISS": 3.76}, "doubts_on_the_cross_section": "A point charge overstates the repulsion of so heavy or weakly screened a carrier.", "direct_multiphonon_cross_section_at_300_K_cm²": {"HSE06": "under 1e-24", "DD-r²SCAN": "under 1e-24", "HISS": "under 1e-24", "r²SCAN": 7e-23}, "in_HSE06": {"coupling_eV_per_u½Å": 0.0081, "coupling_taken_at": "Hf_In–W_In(+3)", "Sommerfeld_factor_at_300_K": 1.3e-06}}, "agreement_between_methods": {"the_level_lies": {"in the gap's upper half": "HSE06, DD-r²SCAN, HISS and r²SCAN"}, "the_lower_barrier_on_the_curves_is": {"the electron's": "HSE06, DD-r²SCAN, HISS and r²SCAN"}, "the_electron's_capture_is": {"not inverted": "HSE06 and r²SCAN", "inverted": "DD-r²SCAN and HISS"}, "the_hole's_capture_is": {"inverted": "HSE06, DD-r²SCAN, HISS and r²SCAN"}, "range_of_λ_among_the_hybrids_as_percent_of_its_mean": 13}, "atoms_in_HSE06": {"orbital_that_takes_the_carrier": "By Löwdin's projections at x = 0.5 and one k-point, which can make like atoms differ, it has 71% on W1 (mostly d), and 1% on the half of the atoms that is furthest from the defect.", "bonds_and_near_distances_that_change_most_Å_from_+3_to_+2": ["O1–W1 1.954 → 2.090", "O3–W1 1.985 → 2.096", "O2–W1 1.983 → 2.071", "O1–In1 2.256 → 2.174", "O1–In2 2.255 → 2.176", "O12–W1 2.285 → 2.211"], "columns": "atom | place at x = 0, in Å from the defect's middle | move to x = 1, in Å | moments at x = 0 and 1, in μB | Bader charges likewise", "nearest_atoms": ["Hf1 | 0.86 -1.40 0.41 | 0.00 0.02 -0.02 | 0.01 0.01 | 2.78 2.78", "W1 | -0.86 1.40 -0.41 | 0.04 0.03 0.07 | 0.78 1.58 | 2.88 2.49", "O1 | -2.46 0.48 -1.07 | -0.07 -0.03 0.03 | 0.02 0.04 | -1.26 -1.30", "O2 | -0.80 3.31 -0.94 | 0.02 0.09 -0.03 | 0.03 0.04 | -1.25 -1.29", "O3 | 0.79 0.41 -0.87 | 0.10 -0.04 -0.02 | 0.03 0.05 | -1.28 -1.32", "O4 | -0.85 -0.21 0.88 | -0.01 -0.07 0.01 | 0.02 0.03 | -1.31 -1.33", "O5 | -2.25 2.27 0.84 | -0.07 0.03 0.01 | 0.01 0.03 | -1.28 -1.29", "O6 | 0.81 -3.38 1.02 | 0.00 0.01 -0.01 | 0.00 0.00 | -1.33 -1.34", "O7 | 2.58 -0.38 1.07 | 0.02 -0.02 0.02 | 0.00 0.00 | -1.35 -1.35", "O8 | 2.39 -2.26 -0.86 | 0.02 -0.02 -0.01 | 0.00 0.00 | -1.34 -1.34", "O9 | -0.84 1.40 -2.59 | 0.01 0.00 0.02 | 0.00 0.01 | -1.28 -1.29", "O10 | 0.88 -1.35 2.68 | 0.01 0.01 0.01 | 0.00 0.00 | -1.35 -1.35", "O11 | -0.73 -2.28 -0.96 | 0.02 -0.02 -0.03 | 0.00 0.00 | -1.36 -1.36", "O12 | 0.71 2.31 0.96 | 0.01 0.00 0.01 | 0.01 0.02 | -1.32 -1.32", "In1 | -4.16 1.45 0.06 | 0.01 -0.01 -0.03 | 0.01 0.02 | 1.99 1.98", "In2 | -2.51 -1.47 0.07 | 0.00 0.02 -0.04 | 0.01 0.02 | 1.99 1.99"]}, "curves_in_HSE06": {"columns": "x | Q in u½Å | the cell's energy in eV above its own minimum, of Hf_In–W_In(+3) | of Hf_In–W_In(+2). Brackets mark a point that the curve leaves out, as one charge's electrons are changing their state there or before it, and a dash one that wasn't obtained.", "points": ["-1.82 | -3.94 | 2.312 | –", "-1.33 | -2.87 | 1.399 | –", "-0.89 | -1.93 | 0.616 | –", "-0.45 | -0.98 | 0.151 | (0.944)", "0.00 | 0.00 | 0.000 | 0.652", "0.25 | 0.54 | 0.044 | 0.376", "0.50 | 1.08 | 0.170 | 0.167", "0.75 | 1.62 | 0.375 | 0.042", "1.00 | 2.17 | 0.652 | 0.000", "1.46 | 3.16 | 1.330 | 0.136", "1.97 | 4.26 | 2.330 | 0.592", "2.50 | 5.40 | 3.644 | 1.392", "3.06 | 6.63 | 5.323 | 2.592"]}, "host_crystal": {"primitive_cell_Å": ["6.6346 0.0248 0.0275", "-1.6479 2.8543 0.0000", "1.6985 0.9806 8.6074"], "supercell_matrix": [[-2, -3, 1], [0, 3, -1], [-1, -3, -1]], "nearest_image_Å": 13.2, "means_over_directions_in_r²SCAN": {"optical_permittivity": 4.05, "static_permittivity": 11.9, "mean_longitudinal_optical_phonon_meV": 70}, "masses_of_one_band_and_valley_in_HSE06": {"electron": {"density_of_states": 0.25, "harmonic_mean": 0.25}, "hole": {"density_of_states": 2.1, "harmonic_mean": 1.7}}}, "notes_on_the_results": {"notes_with_values_in_HSE06_unless_they_name_another_method": ["This Hf_In–W_In(+3) lies 0.09 eV above the lowest that was found at that charge, which lies on site 1 of In's 2 kinds (6 O at a mean 2.19 Å in the crystal) and site 2 of In's 2 kinds (6 O at a mean 2.19 Å in the crystal). The level between the two charges' lowest states, which needs a change of site, is at 2.41 eV from the valence band's edge.", "In the search for starts this pair at +3 and +2 lay above its separated parts at every Fermi level, so there it isn't bound, and would last only while they can't move."]}, "run_times": ["HSE06 relaxation and search for lower electronic states in our DFT code, 4 runs (168 atoms): 29 to 66 s each on one H100.", "HSE06 in our DFT code: both charges' relaxations, the points of both curves, and the searches for lower electronic states (168 atoms): 333 s on one H100.", "HSE06 relaxation of the perfect supercell, and band edges in the primitive cell, in our DFT code (168 atoms): 20 s on one H200.", "HSE06 electron–phonon couplings with the band edges in our DFT code (168 atoms): 234 s on one H100.", "DD-r²SCAN in our DFT code: both charges' relaxations, the points of both curves, and the searches for lower electronic states (168 atoms): 456 s on one H100.", "DD-r²SCAN relaxation of the perfect supercell, and band edges in the primitive cell, in our DFT code (168 atoms): 27 s on one H200.", "HISS in our DFT code: both charges' relaxations, the points of both curves, and the searches for lower electronic states (168 atoms): 445 s on one H100.", "HISS relaxation of the perfect supercell, and band edges in the primitive cell, in our DFT code (168 atoms): 41 s on one H200.", "r²SCAN in our DFT code: both charges' relaxations, the points of both curves, and the searches for lower electronic states (168 atoms): 1,676 s on 32 vCPUs (AMD EPYC 9755).", "r²SCAN relaxation of the perfect supercell, and band edges in the primitive cell, in our DFT code (168 atoms): 18 s on 32 vCPUs (AMD EPYC)."]}